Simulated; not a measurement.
{"formula": "SrZn", "space_group": "Cmcm", "property": "a calculation that gave no result", "of": {"calculation": "the spins' linear response", "settings": {"transition": "Curie", "functional": "r2SCAN"}}, "method": {"name": "the spins' linear response, for the crystal as relaxed in r²SCAN", "program": "dft"}, "caution": "The crystal's structure or ground state is in some doubt; see the notes after the results.", "structure": {"cell": {"a": 4.759, "b": 11.48, "c": 4.584}, "sites": [["Sr", "4c", 0, 0.1445, 0.25], ["Zn", "4c", 0, 0.4479, 0.25]], "relaxed_in": "r²SCAN", "starting_structure": "a calculated one from the Alexandria database"}, "ground_state": {"method": "r²SCAN", "program": "dft", "energy_above_hull_meV_per_atom": 0, "magnetic_order": "ferromagnetic", "kind_of_order_is_decided_in_this_method": false}, "notes_on_the_results": {"notes": ["The calculation in r²SCAN gave no ordering temperature. The response couldn't be completed, as happens where a moment dies on the finer mesh or the state is unstable, so there are no values.", "The remaining notes are on the crystal's structure and ground state.", "The magnetic order is undecided, since the lowest states are too close to rank with confidence. DFT often gives a metal weak moments that the real one lacks, so this one's may not be real."]}, "run_times": {"this_calculation": ["r²SCAN single point (4 atoms, 120 k-points, spin-polarised, light settings): 8 s on 4 vCPUs (AMD EPYC).", "r²SCAN single point with exchange couplings, stopped by an error (4 atoms, 864 k-points, spin-polarised): 91 s on 16 vCPUs (AMD EPYC).", "Together these used 25 vCPU-minutes."]}}